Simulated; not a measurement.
{"formula": "HgZn(SCN)4", "space_group": "I-4", "property": "relaxed structure and formation energy", "method": {"name": "r²SCAN", "program": "dft", "known_error": "On compounds other than oxides and halides in our tests, it missed measured formation enthalpies by 0.06 eV per atom and volumes by 1.6% on average. Its competing phases and elements may have used any of our builds. Put on one zero, their energies agreed within 0.13 meV per atom in nine of ten, but about one magnetic run in fifty ended in another state."}, "notes": ["The values with spin–orbit coupling rest on a further run, with no atom moved. All the others leave it out.", "The hull is built from a list of measured and predicted phases of these elements, in the same method. Most of those were relaxed by a learned potential and then loosely by DFT, which in a few left the potential's cell as it was.", "Our list of phases has no other structure of this formula, so none was compared.", "The gap in r²SCAN is typically 20 to 30% too narrow, by our tests."], "values": {"formation_energy_eV_per_atom": 0.094, "energy_above_hull_meV_per_atom": 274, "cohesive_energy_eV_per_atom": 4.43, "band_gap_eV": 2.86, "gap_is_direct": false, "least_direct_gap_eV": 3.1, "density_g_per_cm3": 2.91, "volume_Å3_per_atom": 20.3, "magnetic_order": "none", "formation_energy_with_spin_orbit_eV_per_atom": 0.093, "band_gap_with_spin_orbit_eV": 2.86, "least_direct_gap_with_spin_orbit_eV": 3.11, "dimensions_of_bonding": 3, "is_polar": false, "nearest_neighbours_Å": {"C–N": 1.16, "C–S": 1.64, "Zn–N": 1.94, "Hg–S": 2.59}, "neighbours": {"Hg": "4 S at 2.59 Å [HgS₄ tetrahedron, angles 106 to 116°]", "Zn": "4 N at 1.94 Å [ZnN₄ tetrahedron]", "C": "1 N at 1.16 Å and 1 S at 1.64 Å (N–C–S 178°)", "N": "1 C at 1.16 Å and 1 Zn at 1.94 Å (C–N–Zn 176°)", "S": "1 C at 1.64 Å and 1 Hg at 2.59 Å (C–S–Hg 97°)"}, "lowest_mixture_of_other_formulas": [{"formula": "N2", "space_group": "Pa-3", "share_of_atoms": 0.286, "formation_energy_eV_per_atom": -0.016, "structure_is_from": "the Materials Project"}, {"formula": "C", "share_of_atoms": 0.286}, {"formula": "HgS", "space_group": "P3_221", "share_of_atoms": 0.143, "formation_energy_eV_per_atom": -0.24, "structure_is_from": "the Materials Project"}, {"formula": "ZnS", "space_group": "F-43m", "share_of_atoms": 0.143, "formation_energy_eV_per_atom": -0.982, "structure_is_from": "the Materials Project"}, {"formula": "S", "share_of_atoms": 0.143}], "energy_above_that_mixture_meV_per_atom": 274}, "measured": ["Measured at an unlisted temperature: a = 11.091 Å and c = 4.441 Å (Xu et al., Acta Crystallographica C, 1999; COD 2008857). The relaxed volume is 4.0% larger. In the measured cell, the relaxed fractional coordinates put every atom within 0.09 Å of its measured place.", "Measured: volume 19.51 Å³/atom (293 K, diffraction)."], "structure": {"cell": {"a": 11.131, "c": 4.587}, "sites": [["Hg", "2a", 0, 0, 0], ["Zn", "2c", 0, 0.5, 0.25], ["C", "8g", 0.0743, 0.2763, 0.8867], ["N", "8g", 0.0447, 0.3617, 0.0146], ["S", "8g", 0.1185, 0.1586, 0.7016]], "relaxed_in": "r²SCAN", "before_relaxation": {"source": "a measured one from the Crystallography Open Database", "space_group": "I-4", "cell": {"a": 11.091, "c": 4.441}, "sites": [["Hg", "2a", 0, 0, 0], ["Zn", "2c", 0, 0.5, 0.25], ["C", "8g", 0.0789, 0.273, 0.883], ["N", "8g", 0.049, 0.3609, 0.012], ["S", "8g", 0.1243, 0.1532, 0.6995]]}}, "notes_on_the_results": {"notes": ["DFT reaches this structure both by itself and after a learned potential has taken the relaxation's first steps. No distortion of lower symmetry was looked for, except any that an order of spins or orbitals brings, so the crystal may be unstable against one.", "The formation energy is relative to solid Hg, hcp Zn, graphite, N₂ molecules and orthorhombic S₈.", "No moments survive from a start with parallel spins.", "The band gap is indirect, from the zone-boundary point k = (0.5, 0, 0.5) to Γ. The least direct gap lies at Γ. Here k is in the reciprocal axes of the conventional cell."]}, "run_times": {"relaxation_and_ground_state": ["r²SCAN single point, 4 runs (14 atoms): from 8 s (24 k-points) to 15 s (160 k-points) on 4 vCPUs (AMD EPYC), summing to 52 s.", "r²SCAN relaxation, 2 runs (14 atoms): 15 s (24 k-points, 5 steps) and 25 s (45 k-points, 8 steps) on 4 vCPUs (AMD EPYC).", "r²SCAN single point with band energies, 2 runs (14 atoms, 45 k-points): 14 s (bands at 48 k-points) and 19 s (bands at 46 k-points) on 4 vCPUs (AMD EPYC).", "r²SCAN+SOC single point with band energies (14 atoms, 24 k-points, bands at 10 k-points): 8 s on 16 vCPUs (AMD EPYC).", "Together these used 10 vCPU-minutes."]}}